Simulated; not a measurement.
{"formula": "Rb2ScSi4O10F", "space_group": "P2_1/m", "property": "orbital make-up of the electronic states", "method": {"name": "r²SCAN, with Löwdin's projections of the states", "program": "our DFT code", "known_error": "In our tests on 61 crystals, our DFT code and VASP agreed within 0.05 eV on a centre and 1 point on a share nine times in ten, but another choice of orbitals often changes a share by 10 to 60% of itself, and typically moves a centre by 0.1 eV, or by 0.3 for an early metal's d and 0.7 for a metal's p."}, "notes": ["Our DFT code projects the states on free atoms' orbitals, made orthogonal by Löwdin's method, and our own script averages over energy, so counts and shares are approximate.", "A shell's centre is the mean energy of the middle 80% of its filled states, over all its element's atoms, and its marks are the means around their 10% and 90% points. Its count includes its share of the bonds, so a formally empty shell has one too.", "What a shell has below the lowest energy that is counted, as in the 2s bands of N, O and F, is left out, so its count can be short.", "Energies are from the valence-band top, and states are counted down to −12 eV, or −17 for Rb 4p. A shell may have gaps between its marks, so its centre is a mean and needn't be a level. Weight in a distant band can pull a mark far out, and the centre too.", "The shares of the highest filled and the lowest empty state are means over any states that are degenerate with them. Those within 0.3 eV can differ, since a flatter band nearby can outweigh that state.", "The d shell of Sc is wide enough to take in part of the neighbours' states, so its weight in the filled states can be too high.", "These states are calculated without spin–orbit coupling, which would split Rb 4p.", "The remaining notes are on the crystal's structure and ground state.", "The gap in r²SCAN is typically 20 to 30% too narrow, by our tests."], "caution": "Some of these results are doubtful; see the notes after them.", "structure": {"cell": {"a": 11.519, "b": 8.404, "c": 11.715, "beta": 111.16}, "sites": [["Rb", "2e", 0.0114, 0.25, 0.0296], ["Rb", "2e", 0.4439, 0.25, 0.0529], ["Rb", "2e", 0.5299, 0.25, 0.4662], ["Rb", "2e", 0.9201, 0.25, 0.4186], ["Sc", "4f", 0.2941, 0.5036, 0.2093], ["Si", "4f", 0.0196, 0.5666, 0.2527], ["Si", "4f", 0.2276, 0.0624, 0.4621], ["Si", "4f", 0.2451, 0.5631, 0.891], ["Si", "4f", 0.3898, 0.0604, 0.7284], ["O", "2e", 0.0293, 0.25, 0.758], ["O", "2e", 0.1923, 0.25, 0.4644], ["O", "2e", 0.4015, 0.25, 0.712], ["O", "2e", 0.719, 0.25, 0.1151], ["O", "4f", 0.0922, 0.5276, 0.399], ["O", "4f", 0.1039, 0.5299, 0.1752], ["O", "4f", 0.1045, 0.5457, 0.7887], ["O", "4f", 0.2552, 0.5047, 0.0222], ["O", "4f", 0.2786, 0.5038, 0.6035], ["O", "4f", 0.3212, 0.025, 0.3948], ["O", "4f", 0.3423, 0.0331, 0.843], ["O", "4f", 0.4831, 0.0286, 0.2504], ["F", "2e", 0.2747, 0.25, 0.1925], ["F", "2e", 0.6855, 0.25, 0.7726]], "relaxed_in": "r²SCAN", "starting_structure": "a measured one from the Crystallography Open Database"}, "values": {"filled_shells": {"Rb 4p": {"electrons_per_atom": 6.0, "centre_eV": -8.05, "lower_mark_eV": -8.4, "upper_mark_eV": -7.6}, "Sc 3d": {"electrons_per_atom": 1.1, "centre_eV": -2.48, "lower_mark_eV": -4.1, "upper_mark_eV": -0.6}, "Si 3p": {"electrons_per_atom": 0.9, "centre_eV": -4.47, "lower_mark_eV": -7.4, "upper_mark_eV": -1.5}, "O 2p": {"electrons_per_atom": 5.2, "centre_eV": -2.46, "lower_mark_eV": -6.4, "upper_mark_eV": -0.3}, "F 2p": {"electrons_per_atom": 5.6, "centre_eV": -2.63, "lower_mark_eV": -3.7, "upper_mark_eV": -1.6}}, "shares_within_0.3_eV_of_the_valence_band_top_percent": {"O 2p": 94, "F 2p": 2, "Si 3p": 2, "Sc 3d": 1, "the rest": 2}, "shares_within_0.3_eV_of_the_conduction_band_bottom_percent": {"Sc 3d": 10, "O 2p": 2, "Si 3p": 1, "the rest": 86}, "shares_of_the_highest_filled_state_percent": {"O 2p": 96, "Si 3p": 1, "the rest": 2}, "shares_of_the_lowest_empty_state_percent": {"O 2p": 1, "the rest": 98}}, "ground_state": {"method": "r²SCAN", "program": "our DFT code", "energy_above_hull_meV_per_atom": 0, "magnetic_order": "none"}, "notes_on_the_results": {"notes": ["The highest energy at which Rb 4p holds most of the states is −7.75 eV, with no empty range between that and the next filled states.", "The rest of the states lies in shells that aren't named, such as most elements' outer s, or in no orbital, as between the atoms. At the conduction-band bottom it is so large that the named shells are a poor description. Most metals' empty p shells aren't projected on, so their neighbours' counts and shares take in part of that weight."]}, "run_times": {"this_property": ["Our DFT code, r²SCAN single point with density of states (72 atoms, 3×3×3 k-mesh, 210-point k-mesh for the density of states): 9.4 min on 16 vCPUs (Intel Xeon)."]}}